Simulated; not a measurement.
{"formula": "Mg4PtAu2", "space_group": "R-3m", "property": "optical response and colour of a metal", "method": {"name": "r²SCAN", "program": "dft", "known_error": "In our tests on 21 metals, its reflectance near 633 nm missed the measured one by 4 percentage points in the median, but by 19 to 28 in copper, TiN and AuAl₂, and in an earlier test by 38 in VN."}, "notes": ["The spectrum is that of independent particles, without local fields or spin–orbit coupling. The free electrons' damping isn't calculated, but taken as 0.1 eV. The transitions between bands are smeared by 0.1 eV, and their lifetimes, which would smooth peaks and dips, are left out.", "A reflectance is a flat surface's at normal incidence, and the colour is that of its mirror reflection in daylight. They and ε are means over polarisations. The film is free-standing and has that mean ε, and the sunlight is AM1.5G. The sphere is far smaller than the wavelength, and a value for a range is a mean over photon energy.", "r²SCAN puts the filled d bands of Au too high, so any transitions from them begin too low, in a true metal by some tenths of an eV.", "The lowest plasmon is taken as the first energy at which ε₁ rises through zero with an ε₂ under 2, or under 5 if that zero is sharp. The strongest peak of energy loss can lie far higher. Over 8 eV ε₁ often grazes zero, so the plasmon can be many eV wide, and another zero could have counted. Its energy hasn't been tested against measurement."], "values": {"unscreened_plasma_energy_of_free_electrons_eV": 5.48, "least_unscreened_plasma_energy_over_polarisations_eV": 4.57, "polarisation_of_plasmon_and_onset": "across c", "lowest_plasmon_eV": 9.14, "interband_onset_eV": null, "reflectance_percent": {"450 nm": 67, "550 nm": 66, "633 nm": 67, "650 nm": 68}, "permittivity_at_633_nm": {"ε1": -12, "ε2": 20}, "interband_ε2": {"0.5 eV": 43, "0.75 eV": 33, "1 eV": 29, "1.25 eV": 33, "1.5 eV": 38, "2 eV": 19, "3 eV": 7.8, "5 eV": 3.1}, "plasmonic_quality_−ε1/ε2_at_633_nm": 0.58, "colour_CIELAB": {"L*": 85, "a*": 0, "b*": -1, "C*": 1}, "sunlight_absorbed_by_an_opaque_piece_percent": 31, "daylight_through_a_10_nm_film_percent": 22, "width_of_hyperbolic_range_eV": 0.0, "absorption_of_a_small_sphere_in_water_um2_per_um3": {"400 to 700 nm": 16, "700 to 1350 nm": 4.0}, "mean_interband_ε2_from_800_to_2500_nm": 34}, "structure": {"cell": {"a": 4.51, "c": 22.046}, "sites": [["Mg", "6c", 0, 0, 0.1264], ["Mg", "6c", 0, 0, 0.3757], ["Pt", "3a", 0, 0, 0], ["Au", "6c", 0, 0, 0.2508]], "relaxed_in": "r²SCAN", "starting_structure": "a calculated one from the Alexandria database"}, "ground_state": {"method": "r²SCAN", "program": "dft", "energy_above_hull_meV_per_atom": 2, "magnetic_order": "none"}, "notes_on_the_results": {"notes": ["The free electrons' plasma energy is 5.48 eV (5.9 across c and 4.6 along c). The plasmon is given for light polarised across c, where the crystal conducts best. That polarisation's ε₁ first rises through zero at 7.76 eV, but with an ε₂ of 2.0 that is too damped to count as a plasmon. With such a loss a zero counts only if its width is under a fifth of its energy, and this one's width is 5.36 eV. The lowest zero that is sharp, or has little loss, is the plasmon at 9.14 eV.", "Up to 8 eV, the mean ε₂ of the transitions between bands has local peaks of 45 at 0.4 eV, 41 at 1.4 eV and 3.9 at 5.4 eV. For light polarised across c, the ε₂ of the transitions between bands is already over 1 at 0.3 eV, the lowest energy that is looked at, so no onset is given. A clear window, in which it stays under 1 just above the plasmon, is looked for only where the plasmon lies under 5 eV.", "Between 0.5 and 5 eV, a small sphere of it in water absorbs with its most prominent peak at 4.60 eV, where its cross-section for each volume is 129 μm² per μm³ and ε is −2.7 + 3.2i for the polarisation that absorbs most. The sphere's plasmon needs ε₁ near −3.5 and a small ε₂.", "From 0.87 eV to 1.35 eV, ε₁ is negative for one polarisation and positive for another. But to count as hyperbolic it has to be larger in size than ε₂ in both, and no such range is 0.05 eV wide. Within that stretch it comes nearest at 1.16 eV, where ε is −11 + 25i across c and 14 + 38i along c."]}, "run_times": {"this_property": ["r²SCAN single point with independent-particle optics (7 atoms, 500 k-points, 93 bands, k·p interpolation between the k-points): 51 s on 4 vCPUs (AMD EPYC)."]}}